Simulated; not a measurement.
{"formula": "C16H10", "space_group": "P2_1/c", "property": "relaxed structure and formation energy", "method": {"name": "r²SCAN+rVV10", "program": "dft", "known_error": "On molecular and organic crystals with hydrogen in our tests, none with a Hubbard U, it put 14 formation energies 0.1 eV per atom below their measured enthalpies, and made volumes 5% too small, on average. Its competing phases and elements may have used any of our builds. Put on one zero, their energies agreed within 0.13 meV per atom in nine of ten, but about one magnetic run in fifty ended in another state."}, "notes": ["The hull is built from a list of measured and predicted phases of these elements, in the same method. Most of those were relaxed by a learned potential and then loosely by DFT, which in a few left the potential's cell as it was.", "The formation energy leaves out zero-point energy, which matters with so much hydrogen.", "The cohesive energy is relative to free atoms, and not to free molecules.", "An organic compound can lie far above the hull and still keep, since its bonds change only over high barriers.", "The groups are judged by their atoms' distances, and leave out bonds to metals.", "A label such as C1 counts that element's sites, in the structure's order.", "The formation energy is relative to graphite and H₂ molecules.", "Our list of phases has no other structure of this formula, so none was compared.", "In a crystal of molecules, the gap in r²SCAN+rVV10 was typically 35 to 45% narrower than by G₀W₀ in our tests."], "values": {"formation_energy_eV_per_atom": 0.176, "energy_above_hull_meV_per_atom": 300, "cohesive_energy_eV_per_atom": 5.47, "band_gap_eV": 2.36, "gap_is_direct": false, "least_direct_gap_eV": 2.38, "density_g_per_cm3": 1.26, "volume_Å3_per_atom": 10.23, "magnetic_order": "none", "covalent_groups_of_non_metals_per_formula_unit": {"C16H10": 1}, "dimensions_of_bonding": 0, "is_polar": false, "nearest_neighbours_Å": {"C–H": 1.08, "C–C": 1.22}, "neighbours": {"C1, C2, C4, C5 and C6": "1 H at 1.08 Å and 2 C at 1.39 to 1.41 Å (C–C–C 120°)", "C3": "3 C at 1.41 Å", "C7": "2 C at 1.22 and 1.41 Å (179° apart)", "C8": "2 C at 1.22 and 1.34 Å (179° apart)", "H1, H2, H3, H4 and H5": "1 C at 1.08 Å"}, "lowest_mixture_of_other_formulas": [{"formula": "C", "share_of_atoms": 0.519}, {"formula": "CH4", "space_group": "I-43m", "share_of_atoms": 0.481, "formation_energy_eV_per_atom": -0.258, "structure_is_from": "the Materials Project"}], "energy_above_that_mixture_meV_per_atom": 300}, "measured": ["Measured at 100 K: a = 6.548 Å, b = 5.989 Å, c = 14.478 Å and β = 103.07° (Singh et al., ACS omega, 2019; COD 4514947). The relaxed volume is 3.8% smaller. In the measured cell, the relaxed fractional coordinates put every atom but H within 0.06 Å of its measured place, and every H within 0.20 Å. A measured place of H is often rough, above all where it was found with X-rays, which hardly see H and put it too near the atom that it is bonded to.", "Measured: volume 10.64 Å³/atom (100 K, diffraction)."], "structure": {"cell": {"a": 6.471, "b": 5.932, "c": 14.202, "beta": 102.69}, "sites": [["C", "4e", 0.0013, 0.2149, 0.1656], ["C", "4e", 0.0962, 0.7112, 0.6037], ["C", "4e", 0.1163, 0.1453, 0.9067], ["C", "4e", 0.1618, 0.5706, 0.3757], ["C", "4e", 0.2113, 0.1478, 0.1761], ["C", "4e", 0.2577, 0.565, 0.6449], ["C", "4e", 0.2811, 0.2052, 0.4471], ["C", "4e", 0.4225, 0.0728, 0.4809], ["H", "4e", 0.0359, 0.6195, 0.8105], ["H", "4e", 0.1321, 0.624, 0.0785], ["H", "4e", 0.3252, 0.6241, 0.3854], ["H", "4e", 0.3384, 0.2623, 0.2076], ["H", "4e", 0.4205, 0.6178, 0.6512]], "relaxed_in": "r²SCAN+rVV10", "before_relaxation": {"source": "a measured one from the Crystallography Open Database", "space_group": "P2_1/c", "cell": {"a": 6.548, "b": 5.989, "c": 14.478, "beta": 103.07}, "sites": [["C", "4e", 0.0017, 0.2065, 0.1659], ["C", "4e", 0.0937, 0.7134, 0.6029], ["C", "4e", 0.1155, 0.148, 0.9071], ["C", "4e", 0.1611, 0.5644, 0.3761], ["C", "4e", 0.2089, 0.1402, 0.1762], ["C", "4e", 0.2548, 0.569, 0.6447], ["C", "4e", 0.282, 0.2028, 0.4482], ["C", "4e", 0.4214, 0.073, 0.481], ["H", "4e", 0.0291, 0.6503, 0.8125], ["H", "4e", 0.1256, 0.6439, 0.0812], ["H", "4e", 0.3027, 0.6109, 0.3837], ["H", "4e", 0.3194, 0.2379, 0.2048], ["H", "4e", 0.3967, 0.6138, 0.6517]]}}, "notes_on_the_results": {"notes": ["DFT reaches this structure both by itself and after a learned potential has taken the relaxation's first steps. No distortion of lower symmetry was looked for, except any that an order of spins or orbitals brings, so the crystal may be unstable against one.", "The strongest bonds, judged by their lengths, form separate C₁₆H₁₀ groups, and the shortest contact between those is H–H at 2.33 Å. Between atoms other than H it is C–C at 3.44 Å.", "No moments survive from a start with parallel spins.", "The band gap is indirect, from the zone-boundary point k = (0, 0.5, 0) to the zone-boundary point k = (0.5, 0, 0). The least direct gap lies at the zone-boundary point k = (0.5, 0, 0). Here k is in the reciprocal axes of the conventional cell."]}, "run_times": {"relaxation_and_ground_state": ["The learned potential PET-MAD, first guess at the structure, which DFT may not use (52 atoms): 31 s on 4 vCPUs (AMD EPYC).", "r²SCAN+rVV10 single point, 2 runs (52 atoms, spin-polarised): 12 s (18 k-points) and 12 s (24 k-points) on 16 vCPUs (AMD EPYC).", "r²SCAN+rVV10 relaxation, 5 runs (52 atoms): from 11 s (12 k-points, 7 steps) to 20 s (18 k-points, 11 steps) on 16 vCPUs (AMD EPYC), summing to 69 s.", "r²SCAN+rVV10 single point with band energies, 5 runs (52 atoms, 24 k-points): from 7 s (bands at 12 k-points) to 23 s (bands at 56 k-points) on 16 vCPUs (AMD EPYC), summing to 61 s.", "Together these used 43 vCPU-minutes."]}}